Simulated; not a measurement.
{"formula": "TaFe2", "space_group": "P6_3/mmc", "property": "relaxed structure and ground state", "method": {"name": "B3LYP", "program": "dft", "in_general": "The crystal is relaxed with density functional theory in a plane-wave PAW code, using B3LYP, a hybrid functional that was fitted to molecules, with a fifth of exact exchange, with spin. DFT starts from a learned potential's guess (PET-MAD or PET-OMat) where that lies near the starting structure, and from the starting structure too where the guess goes far. A few collinear magnetic orders are tried wherever a moment survives, and the relaxation keeps the starting symmetry unless such an order lowers it. All this is at 0 K, for perfectly ordered crystals, without zero-point energy, spin–orbit coupling, a Hubbard U or long-range dispersion forces. Here r²SCAN relaxes each crystal first and searches its magnetic orders. B3LYP then relaxes it again on a coarser k-mesh, and its energy is corrected to the usual mesh by the change that r²SCAN shows between the two. In HSE06, where we tested it, that leaves an error of about 2 meV per atom in an insulator, and up to 20 in a metal. Where both functionals give a crystal no moments and a gap of over 0.15 eV, and r²SCAN shows that the coarser mesh displaces its structure, that is corrected in the same way.", "caveats": ["In a magnetic alloy or element, B3LYP has several states of the d orbitals, and one of lower symmetry may lie below this one. In our tests in HSE06 one did in four of eight such metals, by 0.04 to 0.21 eV per atom. Opposed spins can themselves lower the symmetry and reach such a state, so the difference between the two orders may be off by as much."]}, "notes": ["In a magnetic alloy or element, B3LYP has several states of the d orbitals, and one of lower symmetry may lie below this one. In our tests in HSE06 one did in four of eight such metals, by 0.04 to 0.21 eV per atom. Opposed spins can themselves lower the symmetry and reach such a state, so the difference between the two orders may be off by as much.", "B3LYP began from r²SCAN's result, and ran on a coarser k-mesh. Its energy is corrected to the usual mesh by the change that r²SCAN shows between the two, which in a metal leaves it uncertain by 5 to 20 meV per atom."], "structure": {"cell": {"a": 4.976, "c": 8.013}, "sites": [["Ta", "4f", "1/3", "2/3", 0.055], ["Fe", "2a", 0, 0, 0], ["Fe", "6h", 0.8311, 0.6622, 0.25]], "relaxed_in": "B3LYP", "starting_structure": "a calculated one from the Materials Project", "before_relaxation": {"space_group": "P6_3/mmc", "cell": {"a": 4.865, "c": 7.906}, "sites": [["Ta", "4f", "1/3", "2/3", 0.0577], ["Fe", "2a", 0, 0, 0], ["Fe", "6h", 0.8307, 0.6614, 0.25]]}}, "values": {"volume_Å3_per_atom": 14.32, "density_g_per_cm3": 11.31, "formation_energy_eV_per_atom": 0.0, "band_gap_eV": 0.0, "magnetic_order": "ferromagnetic", "net_spin_moment_μB_per_formula_unit": 4.76, "largest_atomic_spin_moment_μB": 2.88}, "notes_on_the_results": {"notes": ["Relaxed TaFe₂: space group P6_3/mmc, 12 atoms in the primitive cell, 14.32 Å³ per atom, 11.31 g/cm³", "Neighbours: Ta has 12 Fe (3 at 2.82, 3 at 2.91 and 6 at 2.94 Å) and 4 Ta (3 at 3.00 and 1 at 3.13 Å). Fe1 has 6 Fe at 2.48 Å and 6 Ta at 2.91 Å [icosahedron]. Fe2 has 6 Fe (2 at 2.45, 2 at 2.48 and 2 at 2.52 Å) and 6 Ta (2 at 2.82 and 4 at 2.94 Å) [icosahedron].", "Formation energy: 0.000 eV per atom, from bcc Ta (space group Im-3m) and ferromagnetic bcc Fe (space group Im-3m).", "Magnetism: ferromagnetic, with a net moment of 4.76 μB per formula unit (μ₀M = 1.291 T). The moments within atomic spheres, whose radii are about 0.4 of each atom's shortest bond and so grow with it, are Ta −0.42, Fe1 2.80, Fe2 2.88 μB. The opposed moments on Ta are too small to count in the order's name, and over 0.5 μB they would make it ferrimagnetic. r²SCAN searched the magnetic orders from ten collinear starts, and its best with opposed spins was then relaxed in B3LYP too. In B3LYP that lies 52 meV per Fe above parallel spins, give or take 30 on these k-meshes. In r²SCAN itself, the best order with opposed spins lies 43 meV per Fe above parallel spins.", "r²SCAN had relaxed the crystal to 13.50 Å³ per atom.", "Band gap (B3LYP): none, so it is a metal."]}, "run_times": {"this_calculation": ["r²SCAN single point, 13 runs: from 6 s (12 atoms, 245 k-points, light settings) to 2.5 min (24 atoms, 160 k-points, spin-polarised, light settings) on 4 vCPUs, summing to 7.6 min.", "r²SCAN single point (24 atoms, 300 k-points, spin-polarised): 4 s on one H100 GPU.", "r²SCAN single point, 3 runs (spin-polarised): from 11 s (12 atoms, 600 k-points) to 81 s (24 atoms, 240 k-points) on 16 vCPUs, summing to 2.2 min.", "r²SCAN relaxation (12 atoms, 320 k-points, spin-polarised, 6 steps): 36 s on 4 vCPUs (Intel Xeon 6975P-C).", "r²SCAN relaxation, 2 runs (24 atoms, 128 k-points, spin-polarised): 4 s (6 steps) and 5 s (7 steps) on one H100 GPU.", "r²SCAN single point (12 atoms, 245 k-points, spin-polarised, light settings): 1.8 min on 4 vCPUs (Intel Xeon 6975P-C).", "B3LYP single point, 4 runs (spin-polarised): from 4.0 min (12 atoms, 144 k-points) to 35 min (24 atoms, 72 k-points) on 32 vCPUs, summing to 88 min.", "B3LYP relaxation, 2 runs (spin-polarised, 6 steps): 11 min (12 atoms, 144 k-points) and 2.0 h (24 atoms, 72 k-points) on 32 vCPUs (AMD EPYC).", "Together these used 117 vCPU-hours and 14 s of an H100."]}}